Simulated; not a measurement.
{"formula": "CsRbAgP", "space_group": "Ama2", "property": "spin–orbit splittings at the band edges", "method": {"name": "r²SCAN with spin–orbit coupling", "program": "dft", "known_error": "In our tests on 11 semiconductors with no atom heavier than tellurium, r²SCAN's split-off energies were typically 5% under the measured ones (in Carrier and Wei, arXiv:cond-mat/0403409), while its gaps are usually too narrow, and its spin splittings have had only one test against measurement (Sakano et al., arXiv:1205.3005)."}, "notes": ["The bands, and so the gap, were made self-consistent with spin–orbit coupling, with no atom moved.", "The remaining notes are on the crystal's structure and ground state.", "The gap in r²SCAN+rVV10 is typically 20 to 30% too narrow, by our tests."], "structure": {"cell": {"a": 6.175, "b": 7.91, "c": 10.572}, "sites": [["Cs", "4b", 0.25, 0.1419, 0], ["Rb", "4b", 0.25, 0.1425, 0.3406], ["Ag", "4a", 0, 0, 0.6726], ["P", "4b", 0.25, 0.2391, 0.6672]], "relaxed_in": "r²SCAN+rVV10", "starting_structure": "a calculated one from the Open Quantum Materials Database"}, "values": {"r²SCAN_gap_without_the_coupling_eV": 1.35, "r²SCAN_gap_with_the_coupling_eV": 1.35, "valence_top_at": "Γ", "conduction_bottom_at": "Γ", "valence_spin_splitting_meV": 0, "valence_spin_splitting_coefficient_α_eV_Å": 0.05, "conduction_spin_splitting_meV": 0, "conduction_spin_splitting_coefficient_α_eV_Å": "under 0.05"}, "ground_state": {"method": "r²SCAN+rVV10", "program": "dft", "energy_above_hull_meV_per_atom": 9, "magnetic_order": "none"}, "notes_on_the_results": {"notes": ["Without the coupling, neither edge is a threefold level that lies clear of the other bands, so no split-off energy is given.", "Spins at the valence edge: the band's two branches lie within 1 meV of each other. Near Γ they part by 2αk, with a linear coefficient α of 0.05 eV Å along [0 1 0] and next to nothing across it. The spins keep mostly to one axis, along [1 0 0]. Their component along it makes up 99% of their squared length, with each direction of k weighted by its splitting squared. Rashba's pattern makes up 61% of the spins' squared length, with the same weights.", "Spins at the conduction edge: the band's two branches lie within 1 meV of each other. Near Γ they have no splitting that is linear in k, or one with a coefficient under 0.05 eV Å. The fit gives about 0.035, which is too small to be resolved here."]}, "run_times": {"this_property": ["r²SCAN single point, 2 runs (8 atoms): 9 s (36 k-points) and 25 s (144 k-points) on 4 vCPUs (Intel Xeon).", "r²SCAN single point with band energies, 2 runs (8 atoms, 36 k-points): 13 s (bands at 4 k-points) and 26 s (bands at 53 k-points) on 4 vCPUs (Intel Xeon).", "r²SCAN+SOC single point with band energies (8 atoms, 36 k-points, with a search for the band edges over many further k-points): 37 s on 16 vCPUs (Intel Xeon).", "Together these used 15 vCPU-minutes."]}}